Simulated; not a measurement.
{"material": "A free film of α-PbO₂-type (Pbcn) TiO2 with (110) faces, 5 layers of cations thick, at its crystal's own lattice, bare", "series": ["A free film of α-PbO₂-type (Pbcn) TiO2 with (110) faces, at its crystal's own lattice, bare. What changes is the thickness.", "A free film of a compound in the phase α-PbO₂-type (Pbcn) with (110) faces, 5 layers of cations thick, at its crystal's own lattice, bare. What changes is the compound."], "method": "Plane-wave PAW DFT in VASP 6.6.1, with static nuclei and a 600 eV cutoff, on a neutral periodic film of Ti20O40 with 14 Å of vacuum and a dipole correction. It was cut from the crystal's r²SCAN+rVV10 structure (indexed on a cell of 4.535, 5.497 and 4.885 Å at 90.0°, 90.0° and 90.0°), with a face of 4.885 × 7.126 Å at 90.0°. Energies are on a 3×1 k-mesh that is shifted off Γ. Levels are on a 4×2 one with Γ, which can miss a band's edge, and so are HSE06's energies, as differences from r²SCAN+rVV10's. One-shot HSE06 is HSE06's energy and levels on r²SCAN+rVV10's orbitals, without self-consistency. There is no vibrational energy, substrate or electrode. The learned potential PET-MAD, with an electrostatic term of ours, relaxed 366 arrangements of a face on 2 cuts of the crystal, with the inside held, and then 15 whole films. With its steps, r²SCAN+rVV10 relaxed 2 structures, and this is the lowest that keeps the phase. The others ended +0.05 eV from it. No larger cell was searched, and no other phase unless the film fell into it. Every atom was free, with no symmetry. The other functionals' values are single points on that structure and on its crystal's. By our own marks, a film keeps its phase if at most a twentieth of its middle layers' bonds break, as few are new, and as vectors they lie within 0.35 Å of the crystal's on average. A bond that moves by over 1.2 Å counts as broken.", "known_errors": ["r²SCAN+rVV10's bare surface energies, as means over Wulff shapes, against 17 measured on oxides, nearly all by calorimetry on powders: 28% off on average (our mark is 25%), and 7 are too large in size; the changes between them are 79% off (mark 50%), and 37 of 49 go the right way. This missed our marks. The measurements disagree too: monoclinic ZrO2 has 3.45 J/m² by its heat of solution (Radha et al., 2009), and 1.93 by that of adsorbing water (Drazin and Castro, 2015).", "r²SCAN+rVV10's shifts of the outer atoms, against 18 from diffraction on TiO2, Al2O3, MgO and ZnO: 64% off on average (our mark is 40%), and 12 are too large in size; 16 of 18 have the right sign. This missed our marks.", "The crystals' ionisation energies in HSE06, one-shot or self-consistent, against 9 from photoemission on oxides and GaN: 7% off on average (our mark is 10%), and 3 are too large in size; the changes between them are 71% off (mark 50%), and 24 of 27 go the right way. This missed our marks.", "A search with twice the effort, from another seed, found a lower form, by over 0.02 J/m², in 0 of 40 bare films that keep their phase. The largest gain was 0.00 J/m², or 0% of their mean surface energy.", "The records give the forms so found, but a film with no such start may have missed as much.", "In PBEsol, Quantum ESPRESSO's energies for each area differ from VASP's by 1.1% on average, in 82 of our bare films.", "On average over the 83 of our bare TiO2 films that had both, one-shot HSE06 differs from self-consistent HSE06 by 1.2% in the energy for each area, -0.04 eV (-0.4%) in the ionisation energy and +0.40 eV (+10.1%) in the gap.", "All these functionals put the anatase, brookite and α-PbO₂-type crystals under rutile, but calorimetry has the first two 27 and 7 meV per cation over it (Ranade et al., 2002), so comparisons of TiO2's phases are biased against rutile."], "thickness_at_the_crystal's_density_nm": 1.75, "r²SCAN+rVV10_phase": "Of the 36 bonds that its middle has as cut, it has broken 0, and it has made 0 new. As vectors they lie 0.06 Å from the crystal's. The coordination there is 5.7. So it keeps its phase.", "energies": {"about": "The film's energy over that of its crystal, for the area of its two faces, so it's their mean.", "surface_energy_J_per_m2": {"r²SCAN+rVV10": 1.405, "r²SCAN": 1.183, "PBEsol": 1.037, "LDA": 1.197, "one-shot HSE06": 1.014, "spread_as_percent_of_the_main_value": 28}, "the_compound's_usual_phase": "rutile (P4₂/mnm)", "the_film's_energy_over_that_phase's_crystal_meV_per_cation": {"r²SCAN+rVV10": 278.7, "r²SCAN": 237.6, "PBEsol": 202.5, "LDA": 231.9, "one-shot HSE06": 211.6}, "its_own_crystal's_part_of_that_meV_per_cation": {"r²SCAN+rVV10": -26.6, "r²SCAN": -19.5, "PBEsol": -23.0, "LDA": -28.2, "one-shot HSE06": -8.7}}, "r²SCAN+rVV10_stress": {"about": "The film's stress beyond its crystal's, as the mean of its two faces. It's positive where a face would shrink, and x is along the cell's first axis.", "surface_stress_N_per_m": {"xx": -4.86, "yy": -2.29, "xy": 0.0}}, "levels_eV": {"the_top's_vacuum_over_the_bottom's": {"r²SCAN+rVV10": -0.02, "r²SCAN": -0.02, "PBEsol": -0.02, "LDA": -0.02}, "about_the_edges": "Against the vacuum beside each face. The film's own edges are its last filled and first empty levels, wherever in the film they lie. The crystal's edges are those of the bulk, placed by the mean potential at the middle layers' cations, so they leave out surface states and confinement.", "the_film's_own_edges": {"r²SCAN+rVV10": {"top": {"ionisation_energy": 7.5, "electron_affinity": 4.48}, "bottom": {"ionisation_energy": 7.52, "electron_affinity": 4.5}, "gap": 3.02}, "one-shot HSE06": {"top": {"ionisation_energy": 8.19, "electron_affinity": 3.61}, "bottom": {"ionisation_energy": 8.21, "electron_affinity": 3.62}, "gap": 4.58}}, "the_crystal's_edges": {"r²SCAN+rVV10": {"top": {"ionisation_energy": 7.51, "electron_affinity": 4.46}, "bottom": {"ionisation_energy": 7.53, "electron_affinity": 4.48}, "gap": 3.05}, "one-shot HSE06": {"top": {"ionisation_energy": 8.18, "electron_affinity": 3.58}, "bottom": {"ionisation_energy": 8.2, "electron_affinity": 3.6}, "gap": 4.59}}}, "r²SCAN+rVV10_structure": {"about": "Coordinations are Hoppe's effective ones, with their weighted bond lengths. An anion's charge is Bader's, with its hydrogens'. A face's anions are those down to 1.2 Å under its outer layer of cations.", "space_group_within_0.05_A": "P2_1/c", "its_cut_leaves_two_like_faces": true, "the_crystal": {"coordination": 5.6, "bond_A": 1.941, "bader_charge_e": 2.36, "anions": ["8 O on 3 cations at 1.97 Å, -1.18 e"]}, "layers_of_cations_from_the_top": {"coordination": [5.1, 5.7, 5.7, 5.7, 5.1], "bond_A": [1.909, 1.94, 1.942, 1.94, 1.909], "bader_charge_e": [2.3, 2.35, 2.36, 2.35, 2.3]}, "spacings_between_them_A": [3.471, 3.467, 3.467, 3.471], "their_changes_from_the_crystal's_percent": [-0.8, -0.9, -0.9, -0.8], "each_face's_anions_and_any_foreign_ones_inside": {"top": ["2 O on 2 cations at 1.84 Å, -1.03 e", "4 O on 3 cations at 1.96 Å, -1.21 e"], "bottom": ["2 O on 2 cations at 1.84 Å, -1.03 e", "4 O on 3 cations at 1.96 Å, -1.21 e"]}, "cell_A": [[4.885, 0.0, 0.0], [0.0, 7.126, 0.0], [0.0, 0.0, 30.2]], "fractional_positions": {"O": "0.5583 0.1657 0.7684; 0.9375 0.6657 0.7684; 0.0783 0.3002 0.7474; 0.4176 0.8002 0.7474; 0.9133 0.9788 0.7196; 0.5826 0.4788 0.7196; 0.0762 0.6143 0.6891; 0.4196 0.1143 0.6891; 0.9166 0.2574 0.6558; 0.5792 0.7573 0.6558; 0.0789 0.8992 0.6284; 0.4169 0.3992 0.6284; 0.5775 0.0727 0.6022; 0.9183 0.5727 0.6022; 0.0788 0.2140 0.5751; 0.4170 0.7140 0.5751; 0.9162 0.8550 0.5401; 0.5795 0.3550 0.5401; 0.4175 0.9955 0.5129; 0.0782 0.4955 0.5129; 0.9174 0.1694 0.4871; 0.5782 0.6694 0.4871; 0.0796 0.8100 0.4599; 0.4161 0.3099 0.4599; 0.9170 0.4509 0.4249; 0.5788 0.9509 0.4249; 0.4184 0.5922 0.3978; 0.0775 0.0921 0.3978; 0.5790 0.2656 0.3716; 0.9169 0.7656 0.3716; 0.0794 0.4076 0.3442; 0.4165 0.9076 0.3442; 0.5762 0.5505 0.3109; 0.9196 0.0506 0.3109; 0.4134 0.1861 0.2804; 0.0826 0.6861 0.2804; 0.5783 0.8646 0.2526; 0.9176 0.3646 0.2526; 0.4374 0.4992 0.2316; 0.0584 0.9992 0.2316", "Ti": "0.2187 0.5522 0.7425; 0.2772 0.0522 0.7425; 0.7475 0.2459 0.7170; 0.7484 0.7459 0.7170; 0.2313 0.1395 0.6325; 0.2645 0.6395 0.6325; 0.7497 0.3431 0.5971; 0.7460 0.8431 0.5971; 0.2536 0.2290 0.5188; 0.2420 0.7290 0.5188; 0.7420 0.4360 0.4812; 0.7537 0.9360 0.4812; 0.2461 0.3218 0.4029; 0.2497 0.8218 0.4029; 0.7646 0.5253 0.3676; 0.7313 0.0254 0.3675; 0.2484 0.4189 0.2830; 0.2476 0.9189 0.2830; 0.7187 0.6126 0.2575; 0.7772 0.1126 0.2575"}}, "run_times": ["a crystal's r²SCAN+rVV10 relaxation in VASP, with steps from PET-MAD (12 atoms): 394 s on 16 vCPUs (AMD EPYC).", "a search of the faces with the learned potential PET-MAD, 3 runs (60 atoms): 92 to 161 s each on 16 vCPUs (AMD EPYC, Intel Xeon).", "a film's r²SCAN+rVV10 relaxation in VASP, with steps from PET-MAD, 2 runs (60 atoms): 665 to 958 s each on 16 vCPUs (AMD EPYC).", "relaxations with the learned potential PET-MAD (60 atoms): 25 s on 8 vCPUs (AMD EPYC).", "a film's single points in VASP, in r²SCAN+rVV10, r²SCAN, PBEsol and the LDA, with Bader's charges by critic2 (60 atoms): 1,541 s on 16 vCPUs (AMD EPYC).", "a film's one-shot HSE06 single point in VASP, after one in r²SCAN+rVV10 (60 atoms): 1,825 s on 32 vCPUs (AMD EPYC).", "a crystal's single points in VASP, in r²SCAN+rVV10, r²SCAN, PBEsol and the LDA, with Bader's charges by critic2, 2 runs (6 to 12 atoms): 170 to 214 s each on 8 vCPUs (AMD EPYC).", "a crystal's one-shot HSE06 single point in VASP, after one in r²SCAN+rVV10, 2 runs (12 atoms): 201 to 297 s each on 16 vCPUs (AMD EPYC, Intel Xeon).", "a crystal's single points in VASP, in r²SCAN+rVV10, r²SCAN, PBEsol and the LDA, with Bader's charges by critic2 (12 atoms): 270 s on 16 vCPUs (AMD EPYC).", "a crystal's r²SCAN+rVV10 relaxation in VASP, with steps from PET-MAD (6 atoms): 218 s on 8 vCPUs (AMD EPYC).", "a crystal's one-shot HSE06 single point in VASP, after one in r²SCAN+rVV10 (6 atoms): 351 s on 8 vCPUs (AMD EPYC)."]}